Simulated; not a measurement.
{"formula": "Na2Mn(SeO4)2·2H2O", "space_group": "P2_1/c", "property": "a calculation that gave no result", "of": {"calculation": "Bader's analysis"}, "method": {"name": "Bader's analysis, for the crystal as relaxed in r²SCAN+U (U = 1.7 eV on Mn)", "program": "dft"}, "notes": ["The remaining notes are on the crystal's structure and ground state.", "In our tests on oxides of divalent Mn or Ni, the gap in r²SCAN with a U was mostly too narrow, by up to 1.8 eV.", "r²SCAN+U can choose the wrong magnetic order, or give one to a crystal that really has none."], "structure": {"cell": {"a": 5.861, "b": 13.244, "c": 5.719, "beta": 106}, "sites": [["Na", "4e", 0.4267, 0.1234, 0.7658], ["Mn", "2a", 0, 0, 0], ["H", "4e", 0.0978, 0.2048, 0.0004], ["H", "4e", 0.3058, 0.154, 0.1915], ["Se", "4e", 0.2283, 0.6186, 0.067], ["O", "4e", 0.0316, 0.1729, 0.4969], ["O", "4e", 0.1883, 0.1411, 0.0346], ["O", "4e", 0.2413, 0.5392, 0.8462], ["O", "4e", 0.2773, 0.5539, 0.3248], ["O", "4e", 0.4458, 0.6995, 0.0855]], "relaxed_in": "r²SCAN+U (U = 1.7 eV on Mn)", "starting_structure": "a measured one from the Crystallography Open Database"}, "ground_state": {"method": "r²SCAN+U", "program": "dft", "energy_above_hull_meV_per_atom": 1, "magnetic_order": "antiferromagnetic"}, "notes_on_the_results": {"notes": ["The DFT code has no result, since this run didn't finish."]}, "run_times": {"this_calculation": ["r²SCAN+U single point with Bader charges, stopped by an error, 2 runs (76 atoms, 63 k-points, spin-polarised): 14 min each on 16 vCPUs (AMD EPYC).", "r²SCAN+U single point with Bader charges, stopped by an error (76 atoms, 63 k-points, spin-polarised): 24 min on 32 vCPUs (AMD EPYC).", "Together these used 20 vCPU-hours."]}}